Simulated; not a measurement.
{"formula": "K2NbBr6", "space_group": "I4/mmm", "property": "band gap", "method": {"name": "HSE06, without phonons or spin–orbit coupling", "program": "dft", "known_error": "In our one test on a magnet of a 4d or 5d metal HSE06's gap was about 2 eV wider than the measured one, and in 44 magnetic insulators of 3d metals it missed by 0.7 eV on average."}, "notes": ["An atomic sphere holds only a third to three quarters of a 4d or 5d ion's spin.", "Coordinates of k are in the reciprocal axes of the conventional cell.", "The remaining notes are on the crystal's structure and ground state.", "r²SCAN+rVV10 can choose the wrong magnetic order, or give one to a crystal that really has none."], "caution": "The crystal's structure or ground state is in some doubt; see the notes after the results.", "structure": {"cell": {"a": 7.614, "c": 9.696}, "sites": [["K", "4d", 0, 0.5, 0.25], ["Nb", "2a", 0, 0, 0], ["Br", "4e", 0, 0, 0.2598], ["Br", "8h", 0.2416, 0.2416, 0]], "relaxed_in": "r²SCAN+rVV10", "starting_structure": "a calculated one from the Alexandria database"}, "values": {"band_gap_eV": 1.24, "gap_type": "direct", "valence_top_at": "zone-boundary point k = (0.5, 0.5, 0)", "conduction_bottom_at": "zone-boundary point k = (0.5, 0.5, 0)", "least_direct_gap_eV": 1.24, "sizes_of_the_largest_moments_within_atomic_spheres_μB": {"Nb": 0.69}}, "ground_state": {"method": "r²SCAN+rVV10", "program": "dft", "energy_above_hull_meV_per_atom": 12, "band_gap_eV": 0.17, "magnetic_order": "ferromagnetic", "kind_of_order_is_decided_in_this_method": false}, "notes_on_the_results": {"notes": ["Both edges belong to the majority spin.", "The remaining notes are on the crystal's structure and ground state.", "The crystal's relaxation began in space group Fm-3m with 9 atoms in the primitive cell, and didn't keep that symmetry.", "The crystal lies 12 meV per atom above another structure of this formula, one built by analogy with a form of K₂NbCl₆, in space group P4/mnc.", "The magnetic order is undecided, since the lowest states are too close to rank with confidence.", "The gap depends on the order: in r²SCAN+rVV10 and on the same k-points, another state, with opposed spins and no net moment, has a gap that is 0.16 eV wider."]}, "run_times": {"this_property": ["HSE06 single point with band energies, 2 runs (9 atoms, 3×3×3 k-mesh, bands at 4 k-points, spin-polarised): 28 to 32 s each on 16 vCPUs (Intel Xeon)."]}}